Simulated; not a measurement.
{"formula": "TaFeCoGa", "space_group": "F-43m", "property": "surface energy and work function", "of": {"face": "(1 0 0)", "terminations": ["FeCo, with TaGa at 1.44 Å beneath it as cut", "TaGa, with FeCo at 1.45 Å beneath it as cut"]}, "method": {"name": "r²SCAN on a slab", "program": "dft", "known_error": "In our r²SCAN tests on four faces of Fe and Ni, work functions were 0.25 to 1.0 eV too low, and Fe's mean surface energy matched measurement; other magnets' are untested."}, "notes": ["The slab was started in the crystal's magnetic order, and no other was tried at the face.", "The surface stress is rough: in our test on one face of a metal, it went from 0.8 to 1.9 N/m with the mesh and the thickness.", "The moments are sizes, for each element's outermost atoms, however deep those lie. Each is within a sphere whose radius is about 0.4 of its atom's shortest bond, so a change in that bond at the face changes the value by that alone.", "The cut breaks 11.1 Co–Ga (2.57 Å), 11.1 Fe–Co (2.89 Å), 11.1 Fe–Ga (2.57 Å), 11.1 Ta–Co (2.57 Å), 11.1 Ta–Fe (2.57 Å) and 11.1 Ta–Ga (2.89 Å) bonds per nm², for the two new faces together.", "The slab's two sides differ, so its energy and stress are their means, and any pair of numbers is in the order of the terminations.", "The slab is bare and stoichiometric. A learned potential (PET-OMat) chose its cut and starting positions, from which r²SCAN relaxed it, with its middle held. A reconstruction may have been missed, and no other thickness was tried.", "The values leave out spin–orbit coupling.", "The remaining notes are on the crystal's structure and ground state.", "r²SCAN puts the magnetic metals Cr, Fe and Co too low in energy beside many of their compounds, so one that has been made can seem unstable, most of all where that element is among its competing phases.", "r²SCAN can give a metal moments that are too large, or that the real one lacks, and can choose the wrong order."], "caution": "The crystal's structure or ground state is in some doubt; see the notes after the results.", "values": {"mean_surface_energy_J_per_m2": 2.74, "work_function_eV": [4.04, 4.03], "mean_tensile_surface_stress_averaged_over_directions_N_per_m": 4.5, "outer_atoms_move_out_from_slab_middle_A": [{"Co": -0.07, "Fe": 0.21}, {"Ga": 0.06, "Ta": -0.03}], "moment_within_spheres_of_topmost_atoms_μB": [{"Co": 1.61, "Fe": 3.19}, {"Co": 1.37, "Fe": 1.8}], "their_moment_within_spheres_in_the_crystal_μB": [{"Co": 1.25, "Fe": 1.56}, {"Co": 1.25, "Fe": 1.56}]}, "structure": {"cell": {"a": 5.929}, "sites": [["Ta", "4a", 0, 0, 0], ["Fe", "4c", 0.25, 0.25, 0.25], ["Co", "4d", 0.75, 0.75, 0.75], ["Ga", "4b", 0.5, 0.5, 0.5]], "relaxed_in": "r²SCAN", "starting_structure": "a calculated one from the Open Quantum Materials Database", "slab": {"atoms": 32, "thickness_A": 11.6, "surface_cell": {"a": 6.0, "b": 6.0, "gamma": 90.0}}}, "ground_state": {"method": "r²SCAN", "program": "dft", "energy_above_hull_meV_per_atom": 30, "magnetic_order": "antiferromagnetic"}, "notes_on_the_results": {"notes": ["Another cut of this face gives 2.84 J/m².", "The remaining notes are on the crystal's structure and ground state.", "In its magnetic order, a distortion strains the crystal by up to 2.6%, which is averaged out in the structure that is given."]}, "run_times": {"this_property": ["The learned potential PET-OMat, first guess at the structure, which DFT may not use (16 atoms): 10 s on 4 vCPUs (AMD EPYC).", "The learned potential PET-OMat, screening and relaxations of candidate slabs, 3 runs (at most 96 atoms): from 24 s to 58 s (both of those: 1 face) on 16 vCPUs, summing to 2.3 min.", "r²SCAN relaxation in a fixed cell, 6 runs (spin-polarised, cell with vacuum): from 3.1 min (32 atoms, 36 k-points, 6 steps) to 21 min (64 atoms, 30 k-points, 6 steps) on 16 vCPUs (Intel Xeon), summing to 66 min.", "r²SCAN single point, 9 runs (spin-polarised): from 71 s (32 atoms, 81 k-points, cell with vacuum) to 19 min (64 atoms, 56 k-points, cell with vacuum) on 16 vCPUs (Intel Xeon), summing to 53 min.", "Together these used 32 vCPU-hours.", "These runs were for 6 cuts of its faces together."]}}